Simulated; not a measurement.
{"series": "The Σ41 (910)[001] symmetric tilt boundary in fcc crystals", "what_changes": "the crystal", "about": "These values are gathered from the members' own records, and the series may have further members that aren't given here. A pair of members is compared in the methods that have both. The methods disagree on it if two put it in opposite orders, each by more than any stated margin, and it's otherwise too close to tell if one is within that margin. Signs are counted likewise. A percentage is null where the mean size is within the margin. Agreement between methods doesn't show that they're right.", "quantities": [{"quantity": "the boundary's energy, in J/m²", "methods_and_checks": ["DFT at 0 K in the DFT code, on the lowest form that a search with potentials found, but for any that was set aside. r²SCAN relaxed it, and PBEsol and RPBE are single points, scaled to their own bulk volumes. The parted faces keep the boundary's repeat, with no larger reconstruction, and may keep part of the boundary. This sort missed its lab check, of clean boundaries in metals. The median of three of our higher-energy boundaries stood for a polycrystal. The energies were measured hot, and ours are at 0 K. Works of separation are unchecked."], "members": [{"member": "Al", "note": "With all its atoms free, the cleaved cell's thin grains or its second boundary changed, and r²SCAN's work of separation was 1.67 J/m². So the half of it around that boundary was held, which can leave the work a few per cent high. The grains are distorted even in their middles (an atom's neighbours lie up to 0.13 Å from their places), so the two boundaries interact. ", "r²SCAN": 0.576, "PBEsol": 0.492, "RPBE": 0.44}, {"member": "Cu", "note": "The grains are distorted even in their middles (an atom's neighbours lie up to 0.14 Å from their places), so the two boundaries interact. ", "r²SCAN": 0.757, "PBEsol": 0.793, "RPBE": 0.625}, {"member": "Ir", "r²SCAN": 1.833, "PBEsol": 1.971, "RPBE": 1.668}, {"member": "Rh", "r²SCAN": 1.467, "PBEsol": 1.605, "RPBE": 1.316}], "agreement": {"margin": 0.02, "all methods": {"on_each_member's_sign": {"agree": 4, "disagree": 0}, "on_each_pair's_order": {"agree": 6, "disagree": 0}}, "PBEsol against r²SCAN": {"on_each_member's_sign": {"agree": 4, "disagree": 0}, "on_each_pair's_order": {"agree": 6, "disagree": 0}, "mean_difference": 0.057, "mean_absolute_difference_as_percent_of_the_mean_size": 8.5, "mean_absolute_difference_in_changes_between_members_as_percent_of_their_mean_size": 17.1}, "RPBE against r²SCAN": {"on_each_member's_sign": {"agree": 4, "disagree": 0}, "on_each_pair's_order": {"agree": 6, "disagree": 0}, "mean_difference": -0.146, "mean_absolute_difference_as_percent_of_the_mean_size": 12.6, "mean_absolute_difference_in_changes_between_members_as_percent_of_their_mean_size": 2.5}}}, {"quantity": "the work of separation, in J/m²", "methods_and_checks": ["DFT at 0 K in the DFT code, on the lowest form that a search with potentials found, but for any that was set aside. r²SCAN relaxed it, and PBEsol and RPBE are single points, scaled to their own bulk volumes. The parted faces keep the boundary's repeat, with no larger reconstruction, and may keep part of the boundary. This sort missed its lab check, of clean boundaries in metals. The median of three of our higher-energy boundaries stood for a polycrystal. The energies were measured hot, and ours are at 0 K. Works of separation are unchecked."], "members": [{"member": "Al", "note": "With all its atoms free, the cleaved cell's thin grains or its second boundary changed, and r²SCAN's work of separation was 1.67 J/m². So the half of it around that boundary was held, which can leave the work a few per cent high. The grains are distorted even in their middles (an atom's neighbours lie up to 0.13 Å from their places), so the two boundaries interact. ", "r²SCAN": 1.68, "PBEsol": 1.81, "RPBE": 1.38}, {"member": "Cu", "note": "The grains are distorted even in their middles (an atom's neighbours lie up to 0.14 Å from their places), so the two boundaries interact. ", "r²SCAN": 2.91, "PBEsol": 3.06, "RPBE": 2.03}, {"member": "Ir", "r²SCAN": 4.68, "PBEsol": 4.88, "RPBE": 3.79}, {"member": "Rh", "r²SCAN": 4.0, "PBEsol": 4.28, "RPBE": 3.12}], "agreement": {"margin": 0.04, "all methods": {"on_each_member's_sign": {"agree": 4, "disagree": 0}, "on_each_pair's_order": {"agree": 6, "disagree": 0}}, "PBEsol against r²SCAN": {"on_each_member's_sign": {"agree": 4, "disagree": 0}, "on_each_pair's_order": {"agree": 6, "disagree": 0}, "mean_difference": 0.19, "mean_absolute_difference_as_percent_of_the_mean_size": 5.7, "mean_absolute_difference_in_changes_between_members_as_percent_of_their_mean_size": 5.0}, "RPBE against r²SCAN": {"on_each_member's_sign": {"agree": 4, "disagree": 0}, "on_each_pair's_order": {"agree": 6, "disagree": 0}, "mean_difference": -0.738, "mean_absolute_difference_as_percent_of_the_mean_size": 22.2, "mean_absolute_difference_in_changes_between_members_as_percent_of_their_mean_size": 17.5}}}, {"quantity": "the excess volume, in Å³/Å²", "methods_and_checks": ["DFT at 0 K in the DFT code, on the lowest form that a search with potentials found, but for any that was set aside. r²SCAN relaxed it, and PBEsol and RPBE are single points, scaled to their own bulk volumes. The parted faces keep the boundary's repeat, with no larger reconstruction, and may keep part of the boundary. This sort missed its lab check, of clean boundaries in metals. The median of three of our higher-energy boundaries stood for a polycrystal. The energies were measured hot, and ours are at 0 K. Works of separation are unchecked."], "members": [{"member": "Al", "note": "With all its atoms free, the cleaved cell's thin grains or its second boundary changed, and r²SCAN's work of separation was 1.67 J/m². So the half of it around that boundary was held, which can leave the work a few per cent high. The grains are distorted even in their middles (an atom's neighbours lie up to 0.13 Å from their places), so the two boundaries interact. ", "r²SCAN": 0.29}, {"member": "Cu", "note": "The grains are distorted even in their middles (an atom's neighbours lie up to 0.14 Å from their places), so the two boundaries interact. ", "r²SCAN": 0.13}, {"member": "Ir", "r²SCAN": 0.33}, {"member": "Rh", "r²SCAN": 0.24}]}]}